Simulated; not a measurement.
{"formula": "Sr2Ca2Zn3", "space_group": "R-3m", "property": "plasma frequency and Fermi velocity", "method": {"name": "r²SCAN", "program": "The DFT code and BoltzTraP2 26.3.1", "known_error": "In our tests on 28 metals, its plasma frequencies missed the measured ones by 13% in the median and were mostly too high, most of all in the magnets Fe and FeSn, at 1.7 and 2.6 times the measured."}, "notes": ["BoltzTraP2 interpolated the bands from 1943 irreducible k-points. The sums over the Fermi surface are at 300 K, without spin–orbit coupling. The plasma frequency is Drude's, unscreened. All electrons are taken to have one mean free path λ, which isn't calculated. Correlations that make electrons heavier are left out."], "structure": {"cell": {"a": 5.252, "c": 26.911}, "sites": [["Sr", "6c", 0, 0, 0.1222], ["Ca", "6c", 0, 0, 0.3708], ["Zn", "3a", 0, 0, 0], ["Zn", "6c", 0, 0, 0.2567]], "relaxed_in": "r²SCAN", "starting_structure": "a calculated one from the Alexandria database"}, "values": {"plasma_frequency_eV": 2.5, "rms_fermi_velocity_1e5_m_per_s": 3.54, "resistivity_times_mean_free_path_1e-16_ohm_m2": 31.2, "lowest_plasma_frequency_eV": 2.4, "highest_plasma_frequency_eV": 2.55, "resistivity_times_mean_free_path_along_best_axis_1e-16_ohm_m2": 29.6, "resistivity_times_mean_free_path_along_worst_axis_1e-16_ohm_m2": 34.7}, "ground_state": {"method": "r²SCAN", "program": "dft", "energy_above_hull_meV_per_atom": 68, "magnetic_order": "none"}, "notes_on_the_results": {"notes": ["The plasma frequency is 2.55 eV in the ab plane and 2.40 along c, with a root mean square of 2.50. On their own k-mesh, these sums have 0.58 states per eV and atom at the Fermi level.", "The resistivity times λ is 29.6 × 10⁻¹⁶ Ω m² in the ab plane and 34.7 along c, with a harmonic mean of 31.2."]}, "run_times": {"this_property": ["r²SCAN single point with band energies (7 atoms, 256 k-points, bands at 48 k-points): 23 s on 4 vCPUs (Intel Xeon).", "r²SCAN single point with band energies, 8 runs (7 atoms, 256 k-points): from 6 s (bands at 290 k-points) to 36 s (bands at 1,943 k-points) on 16 vCPUs, summing to 2.1 min.", "BoltzTraP2, band interpolation and Boltzmann transport, 5 runs (7 atoms, 5 bands): from 2 s (48 irreducible k-points) to 19 s (1,943 irreducible k-points) on 4 vCPUs, summing to 33 s.", "Together these used 38 vCPU-minutes."]}}